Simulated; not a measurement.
{"formula": "Ag2WO4", "space_group": "Pnnm", "property": "the gap in a hybrid made for molecules, with unscreened exchange at long range", "method": {"name": "a long-range corrected hybrid, starting from the crystal as relaxed in r²SCAN", "program": "dft", "settings": {"hybrid": "LC-wPBE"}, "run_in": "LC-ωPBE", "as_run": ["The DFT code calculated the crystal as relaxed in r²SCAN, with no atom moved, in LC-ωPBE, which has no exact exchange at short range and 100% at long range, on PBE."], "in_general": "CAM-B3LYP (Yanai et al., 2004) and LC-ωPBE (Vydrov and Scuseria, 2006) lack a crystal's screening. Spin–orbit coupling and zero-point motion are left out. Allowing for those, in our tests CAM-B3LYP's gaps were 1 to 3 eV too wide in semiconductors and main-group oxides, and LC-ωPBE's 4 to 5, reaching 5 and 7 with partly filled d shells. CAM-B3LYP was within about 1 eV in alkali halides and alkaline-earth fluorides. The DFT code gives the levels and the moments. Our own scripts find the band edges, taking levels between the k-mesh's points from a like hybrid of shorter range."}, "notes": ["The DFT code calculated the crystal as relaxed in r²SCAN, with no atom moved, in LC-ωPBE, which has no exact exchange at short range and 100% at long range, on PBE."], "structure": {"cell": {"a": 6.169, "b": 10.136, "c": 12.125}, "sites": [["Ag", "2a", 0, 0, 0], ["Ag", "2c", 0, 0.5, 0], ["Ag", "4e", 0, 0, 0.2818], ["Ag", "8h", 0.0117, 0.2456, 0.1491], ["W", "4f", 0, 0.5, 0.3558], ["W", "4g", 0.4858, 0.7262, 0], ["O", "4g", 0.2961, 0.3896, 0], ["O", "4g", 0.3391, 0.916, 0], ["O", "8h", 0.1655, 0.6535, 0.3896], ["O", "8h", 0.1823, 0.1748, 0.3867], ["O", "8h", 0.1857, 0.4228, 0.2637]], "relaxed_in": "r²SCAN", "starting_structure": "a calculated one from the Materials Project"}, "values": {"band_gap_by_LC-ωPBE_in_eV": 8.29}, "notes_on_the_results": {"notes": ["Band gap (LC-ωPBE): 8.29 eV, indirect, from a point near k = (0, 0.26, 0) to the zone-boundary point k = (0, 0.5, 0.5). At their nearest, the two edges' k-points lie 0.30 Å⁻¹ apart. The least direct gap is 8.30 eV, at a point near k = (0, 0.39, 0). r²SCAN's own gap is 1.87 eV, from a point near k = (0, 0.26, 0) to the zone-boundary point k = (0, 0.5, 0), and its least direct gap is 1.89 eV. Here k is in the reciprocal axes of the conventional cell."]}, "run_times": {"this_calculation": ["LC-ωPBE single point (56 atoms, 8 k-points): 6.2 min on 32 vCPUs (Intel Xeon).", "The DFT code, double-range-separated hybrid single point with band energies (56 atoms, 8 k-points, bands at 6 k-points): 4.5 min on 32 vCPUs (AMD EPYC).", "Together these used 5.7 vCPU-hours."]}}